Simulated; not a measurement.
{"formula": "K2TeCl5", "space_group": "Cmcm", "property": "orbital make-up of the electronic states", "method": {"name": "r²SCAN+rVV10, with Löwdin's projections of the states", "program": "our DFT code", "known_error": "In our tests on 61 crystals, our DFT code and VASP agreed within 0.05 eV on a centre and 1 point on a share nine times in ten, but another choice of orbitals often changes a share by 10 to 60% of itself, and typically moves a centre by 0.1 eV, or by 0.3 for an early metal's d and 0.7 for a metal's p."}, "notes": ["Our DFT code projects the states on free atoms' orbitals, made orthogonal by Löwdin's method, and our own script averages over energy, so counts and shares are approximate.", "A shell's centre is the mean energy of the middle 80% of its filled states, over all its element's atoms, and its marks are the means around their 10% and 90% points. Its count includes its share of the bonds, so a formally empty shell has one too.", "Energies are from the Fermi level, and states are counted down to −17 eV. A shell may have gaps between its marks, so its centre is a mean and needn't be a level. Weight in a distant band can pull a mark far out, and the centre too.", "Densities of states are of both spins, and are converged to about 5%, except beside narrow peaks and in dips. Those at the Fermi level are averaged over about 0.1 eV, so beside a steep edge they take in its tail.", "The empty d shell of K isn't projected on, though those of Ca, Sr and Ba are. So the other atoms' figures take in part of that weight, and can read up to about a fifth higher than they would beside one of those three.", "The rest of the states lies in shells that aren't named, such as most elements' outer s, or in no orbital, as between the atoms. Most metals' empty p shells aren't projected on, so their neighbours' counts and shares take in part of that weight.", "These states are calculated without spin–orbit coupling, which would split Te 5p."], "caution": "The crystal's structure or ground state is in some doubt; see the notes after the results.", "structure": {"cell": {"a": 5.992, "b": 14.268, "c": 13.418}, "sites": [["K", "8f", 0, 0.1628, 0.0808], ["Te", "4c", 0, 0.8229, 0.25], ["Cl", "4c", 0, 0.3116, 0.25], ["Cl", "8f", 0, 0.0525, 0.6194], ["Cl", "8f", 0, 0.3028, 0.6043]], "relaxed_in": "r²SCAN+rVV10", "starting_structure": "a calculated one from the Alexandria database"}, "values": {"filled_shells": {"K 3p": {"electrons_per_atom": 6.0, "centre_eV": -13.91, "lower_mark_eV": -14.0, "upper_mark_eV": -13.8}, "Te 5s": {"electrons_per_atom": 1.7, "centre_eV": -11.02, "lower_mark_eV": -12.1, "upper_mark_eV": -2.7}, "Te 5p": {"electrons_per_atom": 2.9, "centre_eV": null, "lower_mark_eV": null, "upper_mark_eV": -0.8}, "Cl 3p": {"electrons_per_atom": 5.5, "centre_eV": -3.78, "lower_mark_eV": -5.6, "upper_mark_eV": -2.9}}, "states_at_the_fermi_level_per_eV_per_atom": 0.075, "mean_states_per_eV_per_atom_in_ranges_from_the_fermi_level": {"−1.5 to 0 eV": 0.083, "−0.3 to 0 eV": 0.074, "0 to 0.3 eV": 0.079, "0 to 1.5 eV": 0.14}, "shares_at_the_fermi_level_percent": {"Te 5p": 58, "Cl 3p": 38, "Te 5s": 1, "the rest": 4}, "states_at_the_fermi_level_per_eV_per_atom_of_its_element": {"Te 5s": 0.005, "Te 5p": 0.35, "Cl 3p": 0.045}}, "ground_state": {"method": "r²SCAN+rVV10", "program": "our DFT code", "energy_above_hull_meV_per_atom": 119, "magnetic_order": "none"}, "notes_on_the_results": {"notes": ["Part of Te 5p lies far down, among the s bands, which pull its lower mark down to −11.5 eV, and can pull its centre too, which comes out at −5.15 eV, so neither is given as a value.", "Within 1.5 eV of the Fermi level the density of states, per eV and atom and averaged over about 0.1 eV, is highest (0.87) at the upper end of that range. Unaveraged, it is under 0.002, as in a gap or a very light band, from about −2.22 to −1.32 eV.", "The remaining notes are on the crystal's structure and ground state.", "In our runs, under 1% of the halogen-rich crystals that began from a measured structure were metals without moments. So the real crystal may distort, split its valences or take moments, and have a gap, though HSE06 seldom opened one in such a metal's own structure."]}, "run_times": {"this_property": ["Our DFT code, r²SCAN+rVV10 single point with density of states (16 atoms, 147 k-points, 720-point k-mesh for the density of states): 69 s on 16 vCPUs (Intel Xeon)."]}}